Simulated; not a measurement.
{"formula": "PdGa", "space_group": "P2_13", "property": "orbital make-up of the electronic states", "method": {"name": "r²SCAN, with Löwdin's projections of the states", "program": "our DFT code", "known_error": "In our tests on 61 crystals, our DFT code and VASP agreed within 0.05 eV on a centre and 1 point on a share nine times in ten, but another choice of orbitals often changes a share by 10 to 60% of itself, and typically moves a centre by 0.1 eV, or by 0.3 for an early metal's d and 0.7 for a metal's p."}, "notes": ["Our DFT code projects the states on free atoms' orbitals, made orthogonal by Löwdin's method, and our own script averages over energy, so counts and shares are approximate.", "A shell's centre is the mean energy of the middle 80% of its filled states, over all its element's atoms, and its marks are the means around their 10% and 90% points. Its count includes its share of the bonds, so a formally empty shell has one too.", "Energies are from the Fermi level, and states are counted down to −12 eV, or −17 for Ga 4s and Ga 4p. A shell may have gaps between its marks, so its centre is a mean and needn't be a level. Weight in a distant band can pull a mark far out, and the centre too.", "Densities of states are of both spins, and are converged to about 5%, except beside narrow peaks and in dips. Those at the Fermi level are averaged over about 0.1 eV, so beside a steep edge they take in its tail.", "The rest of the states lies in shells that aren't named, such as most elements' outer s, or in no orbital, as between the atoms. Most metals' empty p shells aren't projected on, so their neighbours' counts and shares take in part of that weight."], "caution": "The crystal's structure or ground state is in some doubt; see the notes after the results.", "structure": {"cell": {"a": 4.905}, "sites": [["Pd", "4a", 0.3581, 0.3581, 0.3581], ["Ga", "4a", 0.6571, 0.6571, 0.6571]], "relaxed_in": "r²SCAN", "starting_structure": "a measured one from the Crystallography Open Database"}, "values": {"filled_shells": {"Pd 4d": {"electrons_per_atom": 9.3, "centre_eV": -3.48, "lower_mark_eV": -5.4, "upper_mark_eV": -1.9}, "Ga 4s": {"electrons_per_atom": 1.1, "centre_eV": -6.78, "lower_mark_eV": -9.5, "upper_mark_eV": -1.3}, "Ga 4p": {"electrons_per_atom": 2.1, "centre_eV": -3.91, "lower_mark_eV": -8.1, "upper_mark_eV": -0.6}}, "states_at_the_fermi_level_per_eV_per_atom": 0.26, "mean_states_per_eV_per_atom_in_ranges_from_the_fermi_level": {"−1.5 to 0 eV": 0.4, "−0.3 to 0 eV": 0.37, "0 to 0.3 eV": 0.19, "0 to 1.5 eV": 0.2}, "shares_at_the_fermi_level_percent": {"Ga 4p": 46, "Pd 4d": 33, "Ga 4s": 14, "the rest": 7}, "states_at_the_fermi_level_per_eV_per_atom_of_its_element": {"Pd 4d": 0.18, "Ga 4s": 0.072, "Ga 4p": 0.24}}, "ground_state": {"method": "r²SCAN", "program": "our DFT code", "energy_above_hull_meV_per_atom": 0, "magnetic_order": "none"}, "notes_on_the_results": {"notes": ["Within 1.5 eV of the Fermi level the density of states, per eV and atom and averaged over about 0.1 eV, is highest (0.47) at −0.50 eV. Within 1.5 eV of the Fermi level it is lowest (0.11) at +0.45 eV.", "The remaining notes are on the crystal's structure and ground state.", "Learned potentials relaxed some other structures of this formula and put them higher, and DFT didn't calculate them, so one may still be lower."]}, "run_times": {"this_property": ["Our DFT code, r²SCAN single point with density of states (8 atoms, 7×7×7 k-mesh, 14×14×14 k-mesh for the density of states): 32 s on 4 vCPUs (AMD EPYC)."]}}